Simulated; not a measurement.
{"formula": "ZnV2O6", "space_group": "Pbcn", "property": "point defect", "of": {"defect": "Mo on V's site"}, "method": {"name": "r²SCAN supercell at one k-point, searched from several starting structures in PBEsol, relaxed in VASP, given its energies by single points in our DFT code, corrected for its size, and set against HSE06's band edges", "program": "VASP 6.6.1 for the supercells' structures, with our DFT code for their energies, our DFT code for the band edges and the permittivity, and pydefect 0.10.1 for the correction", "known_error": "Twenty donors' levels were 0.15 eV from measured ones on average, but the seven deeper than 0.1 eV were 0.4 off and the worst 1.4; formation energies were 0.5 eV off for Schottky and Frenkel pairs, nearly all in halides, and a like calculation of neutral oxygen vacancies was 0.8 eV off. All those tests but the oxygen vacancies' had VASP's energies for the supercells, and not our DFT code's. The cells weren't relaxed again in our DFT code, which would usually change the energies only slightly. A capture's relaxation and emission peak are more sensitive to that."}, "notes": ["Charges from +1 to −1 were calculated, in a supercell of 144 atoms whose images lie 11.1 Å apart. There, at one mean-value k-point, away from Γ, VASP relaxed ten defect structures with PBEsol, and then, with r²SCAN, the best at each charge that the defect held. A relaxation stops, often at its first step in the second functional, once it is predicted to gain under 4 meV more in the first or 8 meV in the second, and that gain is counted. One that runs out of steps may have up to 50 meV left. The size correction (after Kumagai and Oba) uses a static permittivity of 22 to 34 by axis.", "Only the nearest neighbours are listed, so longer bonds may be left out. In such a compound of V, HSE06's gap may be too wide as well as too narrow, and the levels' depths err with it. The edges' error also passes into the formation energies of charged states, and of those with a shallow or localised carrier.", "The remaining notes are on the crystal's structure and ground state.", "In our tests on thirteen oxides of pentavalent V, the gap in r²SCAN was from 13% narrower than the measured one to 30% wider, and more often wider."], "caution": "Some of these results are doubtful; see the notes after them.", "structure": {"cell": {"a": 13.515, "b": 5.589, "c": 4.778}, "sites": [["Zn", "4c", 0, 0.188, 0.25], ["V", "8d", 0.1627, 0.3158, 0.7464], ["O", "8d", 0.0837, 0.1247, 0.5988], ["O", "8d", 0.0984, 0.3997, 0.0516], ["O", "8d", 0.2467, 0.3644, 0.4046]], "relaxed_in": "r²SCAN", "starting_structure": "a calculated one from the Materials Cloud three-dimensional crystals database, as copied in the data set Massive Atomic Diversity"}, "values": {"host_band_gap_eV": 3.51, "stable_charges": [1, 0], "further_charges_may_be_stable": true, "transition_levels": [{"charges": "+1/0", "above_valence_band_eV": 2.84, "below_conduction_band_eV": 0.66}], "formation_energy_with_fermi_level_at_valence_band_top_eV": {"+1": -2.42, "0": 0.42}, "formation_energy_with_fermi_level_in_mid_gap_eV": -0.66, "growth_for_these_energies": {"favours_the_defect": "most", "chemical_potentials_from_elements_at_0_K_eV": {"Mo": -4.08, "V": -5.16}, "in_equilibrium_with": ["the phases into which the crystal would decompose, in its place", "solid V₂O₅ from our own calculations", "solid Mo₉O₂₆ from the Materials Project", "solid V₆O₁₃ from the Materials Project"]}, "unpaired_electrons": {"+1": 0, "0": 1}, "capture_of_a_carrier": {"charge_before": 0, "captures": "hole", "zero_phonon_line_eV": 2.84, "relaxation_energy_eV": null, "mean_phonon_energy_meV": null, "huang_rhys_factor": null, "classical_barrier_to_nonradiative_capture_eV": null, "emission_peak_if_radiative_eV": null, "emission_width_at_300_K_eV": null}}, "ground_state": {"method": "r²SCAN", "program": "our DFT code", "energy_above_hull_meV_per_atom": 11, "magnetic_order": "none"}, "notes_on_the_results": {"notes": ["Aligned by the mean electrostatic potential, HSE06's valence-band top lies 0.64 eV below r²SCAN's, and its conduction-band bottom 0.45 eV above r²SCAN's, whose gap is 2.41 eV with the supercell's settings. Unless it is said below, a deep level stays put while those edges move, so its depth changes by that edge's shift.", "The formation energies and levels are from single points in our DFT code with r²SCAN, at the same k-point, on the structures that VASP relaxed: the perfect cell's and the defect's at charges of +1 and 0. The elements' energies are our DFT code's too, as the chemical potentials are. The structures, the spins, the orbitals that decide which states count and the relaxation that follows a capture are VASP's. So are r²SCAN's own gap and band edges above, and the energy by which the perfect crystal traps a carrier, which therefore compares only roughly with the energies here.", "At a charge of +1, it has 5 O at 1.74 to 2.03 Å, where V had 5 O at 1.67 to 2.04 Å. At a charge of 0, with one unpaired electron and 74% of the atoms' spin on one V, it has 5 O at 1.77 to 2.06 Å, where V had 5 O at 1.67 to 2.04 Å.", "These energies put the crystal 11 meV per atom above its competing phases of other formulas, which is within the functional's error, so it is taken as level with them, which narrows the chemical potentials' range or fixes them.", "At a charge of 0 the defect can capture a hole from the valence-band top, which frees 2.84 eV. The energy that the atoms then give to phonons is too sensitive to the small forces that were left on the initial structure, so it isn't given, and nor is what follows from it. Any error in HSE06's gap passes into these energies. Transitions within Mo's own d or f shells weren't calculated. The hole is taken from its band's edge, though by this method it first traps itself in this crystal, by 0.33 eV, which would lower the zero-phonon line by as much.", "Where Mo has a partly filled d or f shell, its levels are less sure, since r²SCAN misplaces such a shell. At a charge of −1 the extra electrons spread widely from each of the search's usual starting structures that settled in PBEsol, whose conduction band lies too low. A DX centre isn't ruled out.", "O₂ is taken as no richer than at 1000 K and 1 bar, and all else is at 0 K. With the Fermi level less than 2.42 eV above the valence-band top its energy is below zero, so it would form until it had pushed the Fermi level back.", "The remaining notes are on the crystal's structure and ground state.", "Another structure of this formula, one from the Materials Project in space group C2/m, lies 6 meV per atom below the crystal."]}, "run_times": {"this_property": ["Our DFT code, r²SCAN single point, 4 runs: from 17 s (36 atoms, 24 k-points) to 5.2 min (144 atoms, 1 k-point, spin-polarised) on 4 vCPUs, summing to 8.8 min.", "Our DFT code, HSE06 single point with band energies (36 atoms, 24 k-points, bands at 6 k-points): 4.4 min on 16 vCPUs (AMD EPYC).", "Our DFT code, r²SCAN single point with band energies (36 atoms, 64 k-points, bands at 4 k-points): 8 s on 16 vCPUs (AMD EPYC).", "Our DFT code, r²SCAN DFPT Γ-point phonons, permittivity and Born charges with their ground state (36 atoms, 40 k-points, further k-points of its own for the field's response): 1.8 min on 16 vCPUs (AMD EPYC).", "pydefect, finite-size charge corrections, 11 runs: 2 to 5 s each on 4 vCPUs, summing to 28 s.", "Its runs, timed or not, include those on the perfect crystal, and any on an element, but not those behind its hull of competing phases."]}}